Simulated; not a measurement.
{"formula": "U2SbO2", "space_group": "I4/mmm", "property": "electric field gradients and quadrupole couplings", "method": {"name": "r²SCAN", "program": "dft", "known_error": "In our tests on 74 crystals, none a known magnet or with a U, 83 quadrupole couplings lay typically 10% from the measured ones, but small ones can be far off, and in four salts with nearly degenerate d orbitals Fe's Mössbauer splittings were mostly 1.6 to 3 times too large."}, "notes": ["The gradients are for atoms at rest. Vzz is the tensor's principal value of largest size. A coupling is the size of eQVzz/h, for the isotope's tabulated quadrupole moment Q (Stone, IAEA, INDC(NDS)-0833, 2021).", "Spin–orbit coupling is left out, which can move the gradients at and beside U and Sb. In our tests it moved some heavy elements' by next to nothing, and Bi's in Bi₂Se₃ by over half.", "The gradients are those of the magnetic state, whose order, uneven filling of the orbitals or slight distortion can give a site a gradient or an asymmetry that the structure's symmetry forbids. Where it makes a site's atoms differ, the largest is given. An NQR line leaves out the hyperfine field of that order, which would split it.", "The remaining notes are on the crystal's structure and ground state.", "A partly filled 5f shell has several states in r²SCAN, and a calculation can end in one that is up to 0.1 eV per atom above the lowest, with another gap and another ranking of the magnetic orders. In our tests, r²SCAN's volumes for metals with moments on uranium ran from 4% too small to 7% too large.", "DFT can miss strong correlation in the 5f bands of uranium, so the real states at the Fermi level may be quite different.", "Without a U, r²SCAN can turn an insulating oxide or halide with moments into a metal.", "r²SCAN can give a metal moments that are too large, or that the real one lacks, and can choose the wrong order."], "caution": "Some of these results are doubtful; see the notes after them.", "structure": {"cell": {"a": 3.922, "c": 12.698}, "sites": [["U", "4e", 0, 0, 0.3502], ["Sb", "2a", 0, 0, 0], ["O", "4d", 0, 0.5, 0.25]], "relaxed_in": "r²SCAN", "starting_structure": "a guess, made by putting other elements into another crystal's structure, and relaxing or resizing it with learned potentials"}, "values": {"sites": {"U": {"Vzz_1e21_V_per_m2": null}, "Sb": {"Vzz_1e21_V_per_m2": -2.2, "asymmetry": 0.79, "Vzz_axis": "along c", "isotope": "121Sb", "quadrupole_coupling_size_MHz": 28.9, "highest_NQR_line_MHz": 7.93}, "O": {"Vzz_1e21_V_per_m2": -0.47, "asymmetry": 0.11, "isotope": "17O", "quadrupole_coupling_size_MHz": 0.293, "highest_NQR_line_MHz": 0.088}}}, "ground_state": {"method": "r²SCAN", "program": "dft", "energy_above_hull_meV_per_atom": 0, "magnetic_order": "ferromagnetic"}, "notes_on_the_results": {"notes": ["In 10²¹ V/m², Vzz comes out as +20.1 (asymmetry 0.14) at U. That isn't given as a value, since the f shell may be partly filled, and this calculation can't be relied on for which of its orbitals are filled.", "By Löwdin's projections, Sb's p orbital along the axis of Vzz holds 1.26 electrons, and the two across it 1.22 each on average. These counts move charge from anions to cations, so they compare only between sites with like neighbours, and to about 0.03 electron. In our tests an imbalance of under 0.2 electron followed the gradient poorly.", "At O, a coarser mesh of k-points may change the gradient by up to a quarter, or by 0.04 × 10²¹ V/m² where it is small.", "The remaining notes are on the crystal's structure and ground state.", "The ground state's moments on uranium are the spins alone, without the orbital moments that spin–orbit coupling brings. The real moments on uranium, and their order, may be quite different, and in many such metals they vanish.", "A distortion to a lower symmetry strains the crystal by up to 0.6% and shifts atoms by up to 0.01 Å, which is averaged out in the structure that is given."]}, "run_times": {"this_property": ["r²SCAN single point with electric field gradients, 2 runs (5 atoms, spin-polarised): 59 s (1,944 k-points) and 3.2 min (3,969 k-points) on 16 vCPUs (Intel Xeon).", "r²SCAN single point (5 atoms, 972 k-points, spin-polarised): 3.0 min on 4 vCPUs (Intel Xeon).", "Together these used 79 vCPU-minutes."]}}